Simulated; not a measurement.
{"formula": "Ra2CrNpO6", "space_group": "Fm-3m", "property": "a calculation that gave no result", "of": {"calculation": "an absorption spectrum", "settings": {"gap": "HSE06", "wavelength": 589, "thickness": 500}}, "method": {"name": "an absorption spectrum, for the crystal as relaxed in r²SCAN+U (U = 1 eV on Cr)", "program": "dft"}, "notes": ["The remaining notes are on the crystal's structure and ground state.", "Nearly all the compounds of Ra from which the hull is built are copies of like elements' compounds, so a missing competing phase is likelier than usual.", "A partly filled 5f shell has several states in r²SCAN, and a calculation can end in one that is up to 0.1 eV per atom above the lowest, with another gap and another ranking of the magnetic orders.", "The ground state's moments on neptunium are the spins alone, without the orbital moments that spin–orbit coupling brings. The real moments on neptunium, and their order, may be quite different, or they may vanish.", "r²SCAN puts the filled 5f levels of neptunium too high and the empty ones too low, so the real gap may be much wider than r²SCAN's, as it was by 1.5 to 2 eV in our tests of three dioxides.", "With spin–orbit coupling a gap in r²SCAN+U is usually too narrow, so it needn't be nearer the real one than the gap without.", "r²SCAN+U can choose the wrong magnetic order, or give one to a crystal that really has none."], "caution": "The crystal's structure or ground state is in some doubt; see the notes after the results.", "structure": {"cell": {"a": 8.399}, "sites": [["Ra", "8c", 0.25, 0.25, 0.25], ["Cr", "4a", 0, 0, 0], ["Np", "4b", 0.5, 0.5, 0.5], ["O", "24e", 0.2434, 0, 0]], "relaxed_in": "r²SCAN+U (U = 1 eV on Cr)", "starting_structure": "a guess, made by putting other elements into another crystal's structure, with its cell estimated from like compounds, by learned potentials and a fit to DFT's volumes"}, "ground_state": {"method": "r²SCAN+U", "program": "dft", "energy_above_hull_meV_per_atom": 0, "magnetic_order": "antiferromagnetic"}, "notes_on_the_results": {"notes": ["The electrons settled in another state when the spectrum was calculated.", "The remaining notes are on the crystal's structure and ground state.", "A distortion to a lower symmetry strains the crystal by up to 0.9% and shifts atoms by up to 0.03 Å, which is averaged out in the structure that is given."]}, "run_times": {"this_calculation": ["HSE06 single point with band energies, with its SCF unconverged, 3 runs (20 atoms, 24 k-points, bands at 3 k-points, spin-polarised): 95 s to 3.7 min each on 32 vCPUs (Intel Xeon), summing to 7.5 min.", "HSE06 single point with band energies (20 atoms, 24 k-points, bands at 3 k-points, spin-polarised): 11 min on 32 vCPUs (Intel Xeon).", "PBEsol+U single point, 2 runs (20 atoms, 15 k-points, spin-polarised): 42 to 90 s each on 4 vCPUs (Intel Xeon).", "PBEsol+U search for the lowest filling of the orbitals (20 atoms, 15 k-points, spin-polarised, light settings): 7.2 min on 4 vCPUs (Intel Xeon).", "r²SCAN+U single point with independent-particle optics (20 atoms, 147 k-points, 117 empty bands, k·p interpolation between the k-points, spin-polarised): 48 min on 16 vCPUs (AMD EPYC).", "Together these used 24 vCPU-hours."]}}